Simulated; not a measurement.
{"formula": "Zr4CS", "space_group": "C2/m", "property": "Bader charges", "method": {"name": "r²SCAN, with Bader's analysis of the density", "program": "our DFT code", "known_error": "In our tests on over 100 crystals, our DFT code's and VASP's mean charges of an element differed by 0.01 e in the median, and by about 0.3 e at most, in perchlorates, where our DFT code's match a calculation with all the electrons."}, "notes": ["A Bader charge is not an oxidation state: in a salt it's usually smaller, and in an alloy it also counts how the atoms share the space.", "Our own script averages the atoms' charges, and gives any maximum of the density on a bond between two like atoms of a non-metal or metalloid to those atoms.", "Electrons between the atoms, as in an electride, count as an atom's unless the density has a maximum there."], "values": {"mean_charges_e": {"Zr": 0.96, "C": -2.18, "S": -1.67}, "mean_basin_volumes_Å3": {"Zr": 19.4, "C": 15.2, "S": 20.7}}, "structure": {"cell": {"a": 12.294, "b": 3.384, "c": 6.106, "beta": 116.59}, "sites": [["Zr", "4i", 0.1322, 0, 0.8181], ["Zr", "4i", 0.3792, 0, 0.7441], ["C", "2a", 0, 0, 0], ["S", "2d", 0, 0.5, 0.5]], "relaxed_in": "r²SCAN", "starting_structure": "a calculated one from the Alexandria database"}, "ground_state": {"method": "r²SCAN", "program": "our DFT code", "energy_above_hull_meV_per_atom": 80, "magnetic_order": "none"}, "run_times": {"this_property": ["Our DFT code, r²SCAN single point with Bader charges (6 atoms, 864 k-points): 33 s on 4 vCPUs (AMD EPYC)."]}}